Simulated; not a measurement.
{"formula": "Cs3CeF6", "space_group": "Fm-3m", "property": "phonon spectrum", "method": {"name": "harmonic phonons by finite displacements in r²SCAN+U", "program": "Our DFT code for the forces and phonopy 4.13 for the interpolation, with our own scripts for the force constants and sums", "known_error": "In our tests of r²SCAN, 11 of 136 crystals with a measured structure had an imaginary mode, and in 7 crystals whose lowest mode was at 20i to 73i cm⁻¹, VASP's lay within 9 cm⁻¹ of it."}, "notes": ["The force constants are from frozen waves at 3 distinct wavevectors, on a superlattice that is at least 14 Å across.", "The LO–TO splitting is from Born charges and ε∞ found by perturbation theory in our DFT code with PBEsol+U, on the crystal as relaxed in PBEsol+U, with a U of 4 eV on Ce, so the longitudinal modes and the highest frequency are less sure than the rest.", "The zone's boundary is listed only where a wave doubles the cell.", "The dispersion's lines are in the reciprocal axes of the conventional cell, and run from Γ up to the wave that doubles the primitive cell. A point with * is interpolated, which is least sure for the lowest branches, and can make a real mode imaginary. At ζ = 0 the longitudinal modes have their shift for that direction.", "A negative frequency is an imaginary one.", "The remaining notes are on the crystal's structure and ground state.", "A real form can lie above another if it is made at high pressure or temperature. DFT can also misrank two forms, as r²SCAN puts rutile above anatase, and hcp Co above bcc.", "In our tests on UO₂, CeO₂ and CeF₃, the gap in r²SCAN+U was about 1 to 3 eV too narrow (against the measured gaps in Chen and Kaltsoyannis, J. Phys. Chem. C 126, 11426, 2022; Lukens et al., Chemical Science, 2023; and Itoh et al., Journal of Luminescence, 2009).", "r²SCAN+U can choose the wrong magnetic order, or give one to a crystal that really has none."], "caution": "Some of these results are doubtful; see the notes after them.", "structure": {"cell": {"a": 10.177}, "sites": [["Cs", "4a", 0, 0, 0], ["Cs", "8c", 0.25, 0.25, 0.25], ["Ce", "4b", 0.5, 0.5, 0.5], ["F", "24e", 0.2755, 0, 0]], "relaxed_in": "r²SCAN+U (U = 1 eV on Ce)", "starting_structure": "a calculated one from the Materials Project"}, "values": {"has_imaginary_modes": true, "most_imaginary_frequency_cm-1": -93, "most_imaginary_at": "Γ", "highest_frequency_cm-1": 472, "optical_frequencies_at_gamma_cm-1": [-93, -93, -93, -54, -54, -54, -47, -47, -47, -35, -35, -35, 74, 74, 74, 134, 134, 134, 135, 135, 135, 358, 358, 358, 362, 362, 472], "frequencies_at_zone_boundary_cm-1": {"X": [-91, -76, -76, -59, -59, -38, -38, -21, -10, -6, -6, 35, 47, 49, 49, 72, 72, 86, 105, 105, 140, 140, 154, 165, 358, 358, 361, 365, 403, 465], "L": [-89, -86, -86, -54, -52, -52, -38, -38, -25, -25, -3, 26, 60, 60, 73, 85, 85, 87, 119, 119, 126, 126, 148, 150, 356, 356, 363, 363, 428, 464]}, "dispersion_cm-1": {"(ζ, 0, 0)": {"ζ = 0": [-93, -93, -93, -54, -54, -47, -47, -47, -35, -35, -35, 0, 0, 0, 49, 74, 74, 103, 134, 134, 135, 135, 135, 139, 358, 358, 362, 362, 422, 472], "ζ = 1/2*": [-92, -86, -86, -54, -54, -45, -45, -36, -24, -20, -20, 30, 30, 40, 67, 73, 73, 87, 120, 120, 140, 140, 145, 146, 359, 359, 360, 362, 418, 468], "ζ = 1": [-91, -76, -76, -59, -59, -38, -38, -21, -10, -6, -6, 35, 47, 49, 49, 72, 72, 86, 105, 105, 140, 140, 154, 165, 358, 358, 361, 365, 403, 465]}, "(ζ, ζ, 0)": {"ζ = 0": [-93, -93, -93, -54, -54, -47, -47, -47, -35, -35, -35, 0, 0, 0, 49, 74, 74, 103, 134, 134, 135, 135, 135, 139, 358, 358, 362, 362, 422, 472], "ζ = 1/2*": [-87, -87, -85, -54, -48, -45, -43, -43, -27, -13, 22, 28, 46, 54, 67, 73, 85, 87, 122, 124, 125, 125, 150, 154, 355, 360, 361, 362, 422, 465], "ζ = 1": [-91, -76, -76, -59, -59, -38, -38, -21, -10, -6, -6, 35, 47, 49, 49, 72, 72, 86, 105, 105, 140, 140, 154, 165, 358, 358, 361, 365, 403, 465]}, "(ζ, ζ, ζ)": {"ζ = 0": [-93, -93, -93, -54, -54, -47, -47, -47, -35, -35, -35, 0, 0, 0, 49, 74, 74, 103, 134, 134, 135, 135, 135, 139, 358, 358, 362, 362, 422, 472], "ζ = 1/4*": [-91, -89, -89, -53, -53, -50, -43, -43, -28, -24, -24, 32, 35, 35, 54, 79, 79, 99, 125, 125, 133, 133, 140, 146, 356, 356, 363, 363, 424, 468], "ζ = 1/2": [-89, -86, -86, -54, -52, -52, -38, -38, -25, -25, -3, 26, 60, 60, 73, 85, 85, 87, 119, 119, 126, 126, 148, 150, 356, 356, 363, 363, 428, 464]}}, "density_of_states": {"bin_width_cm-1": 25, "percent_of_modes": [3, 7, 8, 8, 6, 9, 5, 0, 0, 0, 0, 0, 0, 0, 13, 0, 3, 0, 3], "percent_imaginary": 33.9}, "mean_frequency_cm-1": null, "zero_point_energy_meV_per_atom": null, "vibrational_entropy_J_per_K_mol_atoms": null, "isochoric_heat_capacity_J_per_K_mol_atoms": null}, "ground_state": {"method": "r²SCAN+U", "program": "our DFT code", "energy_above_hull_meV_per_atom": 65, "magnetic_order": "ferromagnetic", "kind_of_order_is_decided_in_this_method": false}, "notes_on_the_results": {"notes": ["There are imaginary modes at 3 of the 3 wavevectors that were calculated. The lowest calculated mode is 93i cm⁻¹ at Γ. It has 100% of its kinetic energy on F. F moves furthest. So the crystal would distort at 0 K, unless zero-point motion prevents it. Heat can make such a structure stable, which harmonic phonons can't show.", "The optical frequencies at Γ are without the shift of the longitudinal modes, which takes none above the highest.", "The sums over the modes don't count as values, since they need every mode to be real. With every imaginary mode, which is 33.9% of all, taken as a real one of the same size, the sums over the zone give a mean frequency of 136 cm⁻¹, a zero-point energy of 25.4 meV per atom, and at 298 K an entropy of 47.5 and a heat capacity of 23.4 J/(K·mol of atoms). The lowest gap in the spectrum runs from 165 to 354 cm⁻¹.", "The forces are those of its calculated ferromagnetic order at 0 K.", "The remaining notes are on the crystal's structure and ground state.", "Another structure of this formula, one built by analogy with a form of Cs₃LaBr₆, in space group P2_1/c, lies 55 meV per atom below the crystal.", "The magnetic order is undecided, since the lowest states are too close to rank with confidence. The spins lie 7.2 Å or more apart and hardly couple, so they would be paramagnetic at all but the lowest temperatures."]}, "run_times": {"this_property": ["Our DFT code, r²SCAN+U single point (10 atoms, 128 k-points, spin-polarised): 41 s on 4 vCPUs (AMD EPYC).", "Our DFT code, r²SCAN+U single point, 12 runs (spin-polarised): from 72 s (10 atoms, 128 k-points) to 3.2 min (20 atoms, 64 k-points) on 16 vCPUs, summing to 28 min.", "Our DFT code, PBEsol+U single point, 5 runs (10 atoms, spin-polarised): from 4 s (3×3×3 k-mesh, light settings) to 17 s (6×6×6 k-mesh) on 4 vCPUs (AMD EPYC), summing to 50 s.", "Our DFT code, PBEsol+U search for the lowest filling of the orbitals, 2 runs (10 atoms, 2×2×2 k-mesh, spin-polarised, light settings): 5 to 7 s each on 4 vCPUs (AMD EPYC).", "Our DFT code, PBEsol+U relaxation (10 atoms, 4×4×4 k-mesh, spin-polarised, 5 steps): 30 s on 4 vCPUs (AMD EPYC).", "Our DFT code, PBEsol+U single point with band energies, 2 runs (10 atoms, 6×6×6 k-mesh, spin-polarised): 20 s (bands at 21 k-points) and 20 s (bands at 12 k-points) on 4 vCPUs (AMD EPYC).", "Our DFT code, PBEsol+U DFPT permittivity and Born charges with their ground state (10 atoms, 4×4×4 k-mesh, spin-polarised): 23 s on 16 vCPUs (AMD EPYC).", "phonopy, phonon spectrum and thermal properties from given force constants (10 atoms): 2 s on 4 vCPUs (AMD EPYC).", "phonopy, phonon density of states from given force constants (10 atoms): 2 s on 4 vCPUs (Intel Xeon).", "phonopy, phonon dispersion from given force constants (10 atoms): 2 s on 4 vCPUs (AMD EPYC).", "Together these used 7.7 vCPU-hours."]}}